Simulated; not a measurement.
{"material": "amorphous SiO₂/largely crystalline HfO₂ with an oxide layer of 50% B and 50% Sc, at 10.9×10¹⁴ cations/cm²", "family": "thinner and thicker dipole layers between amorphous silica and largely crystalline hafnia", "design": {"dopant": "Sc", "codopant": "B", "share": 50, "cations": 12}, "added_cations_1e14_per_cm2": {"B": 5.44, "Sc": 5.44}, "method": "Learned potentials made this structure. NEP89 quenched the two films, and PET-MAD relaxed them, and then, with every mass set to 25 u, melted the middle of the stack at 5000 K, held it at 3200 K for 4.5 ps, cooled it to 1400 K in 9 ps and then to 100 K, and relaxed it. r²SCAN at 500 eV (PAW, Γ point, dipole correction) then relaxed it for up to 12 steps, towards 0.12 eV/Å. Atoms tagged 0 stayed where the potentials put them, and those tagged 2 moved as one body. The undoped stacks' and crystalline oxides' values were calculated beforehand in the DFT code, with the same PAW files. A threshold shift is the vacuum step of a blank, which is the same stack with a layer of HfO₂, less this stack's. The blank's layer has as many cations as this one. What HSE06 adds to the blank is taken from a blank with eight. No cell was tested for whether bonds still join the silica to the hafnia.", "check_against_measurements": "At this dose the method failed its check. With La, Al and Y, mean shifts from the blank were 0.37 V off, where predicting no shift gives 0.29, though the three came out in the measured order. From the stack with no layer, which wasn't the check's zero, they were 0.20 V off. The measured values were interpolated or scaled from other doses, and the other elements and quantities are unchecked at this one. No measured shift was compared for B. Measured with Sc alone, in other stacks: −0.05 V for a whole film of its oxide, with fixed charge taken out (Adachi et al., ECS Transactions 11(4), 157, 2007).", "limits": "There is no silicon channel, gate metal or fixed charge, and the layer was put at the interface by hand. The potentials have no explicit long-range electrostatics. PET-MAD's energies favour large dipoles more than r²SCAN's do, so it probably exaggerates differences between layers. The slab's free faces can set its gap. The melt's height is fixed by an assumed volume for each oxide, which the added thickness mostly repeats.", "note": "This is one small glass. Its step scatters from glass to glass by 0.6 to 1.2 V, depending on the layer, so only the mean of many is a prediction. A state's shares are as the DFT code divides it among the atoms, and another division would give other shares.", "zero_of_the_shifts": "The blank only adds HfO₂ to HfO₂, which should shift nothing, yet its vacuum step lies 0.41 ± 0.05 V from that of the stack with no layer, for an unknown cause. So the zero of these shifts is unsure by about that much, and those from the blank were mostly more negative than the measured ones. This layer's mean shift is negative from the blank and positive from the stack with no layer, so the calculation doesn't show which way it moves a threshold.", "threshold_shift_of_all_cells_V": {"mean": -0.246, "standard_error": 0.081, "cells": 127, "mean_from_the_stack_with_no_layer": 0.161}, "r2SCAN": {"vacuum_step_hafnia_less_silica_eV": -1.803, "slab_gap_eV": 3.881, "highest_filled_state_shares": {"O": 0.94, "Si": 0.02, "Hf": 0.0, "B": 0.02, "Sc": 0.02}, "lowest_empty_state_shares": {"O": 0.4, "Si": 0.0, "Hf": 0.6, "B": 0.0, "Sc": 0.0}, "threshold_shift_V": -0.222, "largest_force_left_eV_per_angstrom": 0.49, "dopants": {"B": {"effective_coordination_number": 2.91, "oxygen_bond_angstrom": 1.368, "share_of_its_oxygens_on_Si": 0.12, "share_of_its_oxygens_on_Hf": 0.44}, "Sc": {"effective_coordination_number": 4.59, "oxygen_bond_angstrom": 2.043, "share_of_its_oxygens_on_Si": 0.46, "share_of_its_oxygens_on_Hf": 0.29}}, "Si_O_Si_bridges": 43, "oxygens_on_one_Si": 10, "O_O_bonds": 0}, "structure_from_the_learned_potentials": {"cell_angstrom": [10.5, 10.5, 30.0], "elements": "O Si Si Si O O O Si O O O O O O O Si O O Si Si O O Si O O Si O O Si O Si O Si O Si O O O Si O O O O O Si Si O O O Si O O O O Si O O Si O O O O O Si O Si O Si Si Si O O O O O Hf O Hf O O Hf Hf Hf Hf Hf O O O Hf O O O O Hf O Hf O O O O O O O O O O O O O Hf O Hf Hf O Hf Hf O O O O Hf Hf O O O Hf O O Hf O Hf Hf Hf O O O Hf O O O O Hf O O B O O O O Sc O Sc O Sc O O Sc Sc B B Sc O O O B O O B O O B O O O", "tags": "111010100110101011000100100011101000011111101111011010101000010100111010111121111111212121222221221212221222122122211111211122211122221122122121111111111111111111111111111111", "positions_angstrom": [[9.741, 7.244, 13.993], [6.549, 9.572, 10.649], [2.433, 8.242, 11.44], [6.634, 8.382, 7.686], [1.084, 5.259, 14.9], [3.826, 2.789, 9.001], [7.772, 0.001, 11.178], [9.465, 2.589, 8.454], [0.504, 2.255, 7.99], [7.44, 5.248, 14.561], [1.711, 7.646, 10.112], [0.215, 10.23, 7.948], [6.428, 8.33, 11.653], [9.564, 5.928, 6.266], [5.196, 10.456, 10.669], [0.152, 10.073, 6.312], [0.759, 3.084, 11.588], [4.27, 10.329, 13.156], [8.408, 1.641, 6.017], [4.251, 2.934, 7.461], [5.741, 6.997, 7.688], [2.668, 9.814, 11.184], [5.97, 5.375, 7.609], [7.142, 5.053, 6.545], [5.637, 5.915, 11.339], [5.689, 0.572, 6.279], [8.088, 7.968, 7.143], [10.138, 7.206, 8.577], [10.442, 1.845, 10.956], [1.343, 5.297, 12.606], [6.389, 4.649, 10.736], [8.391, 1.663, 7.652], [4.01, 2.992, 10.58], [6.766, 9.087, 9.128], [2.854, 0.858, 6.325], [1.548, 0.157, 5.653], [4.211, 0.313, 5.609], [0.971, 0.908, 10.16], [0.358, 6.763, 9.941], [3.049, 0.886, 15.244], [5.538, 3.287, 10.94], [9.784, 9.252, 12.243], [3.076, 4.248, 10.962], [4.683, 4.481, 7.162], [10.317, 7.79, 12.616], [5.354, 7.242, 12.227], [7.326, 2.672, 13.835], [9.254, 2.357, 10.021], [3.076, 2.492, 6.4], [4.334, 10.399, 14.762], [0.808, 5.185, 9.972], [6.43, 4.784, 9.045], [9.937, 6.943, 11.26], [9.149, 4.119, 8.057], [7.835, 4.124, 13.414], [2.651, 0.53, 7.935], [3.864, 7.613, 11.699], [9.586, 7.378, 7.044], [9.504, 0.503, 5.618], [8.792, 3.213, 5.618], [6.974, 1.133, 5.428], [3.494, 1.742, 11.448], [6.045, 9.573, 6.773], [3.929, 0.203, 11.63], [5.433, 1.809, 7.316], [8.686, 4.574, 6.564], [9.794, 1.251, 12.318], [8.736, 10.416, 12.481], [1.532, 4.497, 11.241], [1.196, 0.878, 8.569], [5.753, 0.361, 15.25], [10.424, 8.464, 6.146], [8.336, 2.668, 20.927], [2.026, 2.688, 14.108], [1.396, 2.702, 20.953], [8.18, 6.648, 18.913], [10.12, 1.285, 22.756], [3.149, 4.088, 20.413], [6.619, 7.909, 18.951], [8.568, 5.13, 20.195], [4.918, 1.404, 19.169], [10.135, 3.865, 20.503], [10.073, 9.065, 20.51], [6.574, 9.299, 20.431], [6.62, 5.064, 24.145], [3.294, 5.336, 18.793], [4.872, 9.016, 24.509], [4.745, 10.396, 20.588], [4.872, 7.648, 23.039], [9.458, 4.212, 13.729], [3.116, 3.813, 22.559], [6.62, 6.532, 22.75], [10.124, 3.813, 22.562], [10.12, 5.062, 24.148], [3.118, 1.284, 22.754], [8.256, 1.314, 19.163], [4.868, 3.766, 24.51], [1.373, 9.012, 24.511], [6.559, 5.334, 18.71], [10.119, 6.532, 22.755], [4.837, 7.901, 20.841], [1.372, 3.766, 24.522], [1.37, 0.955, 24.572], [8.37, 0.959, 24.57], [5.14, 6.616, 16.911], [8.367, 6.21, 24.568], [6.627, 3.811, 22.562], [4.871, 0.957, 24.564], [3.077, 2.609, 19.073], [4.871, 2.398, 23.038], [6.628, 9.061, 22.556], [1.434, 1.458, 19.201], [1.37, 7.647, 23.036], [1.369, 6.209, 24.569], [8.371, 7.649, 23.037], [1.66, 6.514, 18.529], [3.571, 3.163, 15.806], [0.466, 5.449, 17.119], [6.672, 2.617, 19.01], [1.371, 7.913, 20.87], [10.12, 10.309, 24.142], [3.052, 9.207, 20.387], [3.232, 5.773, 14.004], [4.896, 2.702, 20.866], [3.122, 6.533, 22.754], [6.623, 10.312, 24.141], [10.122, 9.062, 22.555], [1.221, 10.426, 20.471], [6.637, 4.04, 20.409], [8.389, 7.843, 20.841], [1.37, 2.4, 23.045], [8.372, 2.402, 23.043], [3.12, 10.309, 24.141], [8.376, 3.767, 24.52], [8.438, 10.414, 20.646], [1.151, 5.123, 20.016], [3.119, 5.061, 24.146], [6.624, 1.283, 22.751], [6.585, 0.139, 18.894], [4.872, 6.209, 24.572], [8.374, 9.016, 24.512], [4.89, 6.63, 19.062], [3.12, 9.061, 22.554], [1.445, 7.993, 12.704], [1.42, 5.666, 16.172], [8.366, 6.248, 16.946], [10.171, 7.531, 18.82], [8.103, 10.415, 13.91], [2.982, 0.055, 18.636], [0.155, 2.648, 13.75], [2.463, 6.428, 16.525], [7.488, 1.249, 15.173], [0.786, 1.023, 17.188], [2.343, 10.058, 16.806], [7.64, 4.443, 11.793], [5.444, 7.238, 13.813], [9.404, 5.788, 15.171], [6.552, 5.334, 16.46], [4.734, 2.794, 16.499], [10.413, 8.71, 18.015], [4.096, 7.071, 15.256], [5.838, 3.545, 16.353], [10.114, 2.423, 19.095], [4.714, 1.67, 17.242], [2.868, 2.289, 15.053], [0.944, 8.618, 17.175], [9.76, 9.766, 18.544], [1.993, 5.447, 13.809], [3.693, 9.093, 15.536], [3.18, 7.905, 18.823], [10.039, 1.293, 16.561], [4.931, 5.21, 20.634], [10.006, 1.592, 15.24], [8.765, 1.264, 17.121]]}, "structure_after_r2SCAN": {"cell_angstrom": [10.5, 10.5, 30.0], "elements": "O Si Si Si O O O Si O O O O O O O Si O O Si Si O O Si O O Si O O Si O Si O Si O Si O O O Si O O O O O Si Si O O O Si O O O O Si O O Si O O O O O Si O Si O Si Si Si O O O O O Hf O Hf O O Hf Hf Hf Hf Hf O O O Hf O O O O Hf O Hf O O O O O O O O O O O O O Hf O Hf Hf O Hf Hf O O O O Hf Hf O O O Hf O O Hf O Hf Hf Hf O O O Hf O O O O Hf O O B O O O O Sc O Sc O Sc O O Sc Sc B B Sc O O O B O O B O O B O O O", "tags": "111010100110101011000100100011101000011111101111011010101000010100111010111121111111212121222221221212221222122122211111211122211122221122122121111111111111111111111111111111", "positions_angstrom": [[9.573, 7.396, 13.878], [6.518, 9.634, 10.624], [2.397, 8.259, 11.422], [6.634, 8.382, 7.686], [0.917, 5.483, 14.932], [3.826, 2.789, 9.001], [7.686, 0.102, 11.212], [9.465, 2.589, 8.454], [0.504, 2.255, 7.99], [7.328, 5.164, 14.392], [1.711, 7.618, 10.101], [0.215, 10.23, 7.948], [6.338, 8.416, 11.652], [9.564, 5.928, 6.266], [5.16, 10.512, 10.518], [0.152, 10.073, 6.312], [0.806, 3.092, 11.596], [4.337, 10.262, 13.006], [8.408, 1.641, 6.017], [4.251, 2.934, 7.461], [5.741, 6.997, 7.688], [2.662, 9.815, 11.106], [5.97, 5.375, 7.609], [7.142, 5.053, 6.545], [5.629, 5.967, 11.33], [5.689, 0.572, 6.279], [8.088, 7.968, 7.143], [10.138, 7.206, 8.577], [10.467, 1.864, 10.963], [1.3, 5.319, 12.631], [6.363, 4.701, 10.701], [8.391, 1.663, 7.652], [4.003, 3.026, 10.58], [6.766, 9.087, 9.128], [2.854, 0.858, 6.325], [1.548, 0.157, 5.653], [4.211, 0.313, 5.609], [0.984, 0.923, 10.161], [0.351, 6.753, 9.928], [3.045, 0.952, 14.931], [5.517, 3.343, 10.968], [9.728, 9.336, 12.062], [3.073, 4.285, 10.966], [4.683, 4.481, 7.162], [10.238, 7.892, 12.521], [5.313, 7.283, 12.226], [7.442, 2.618, 13.534], [9.28, 2.374, 10.028], [3.076, 2.492, 6.4], [4.372, 10.434, 14.598], [0.788, 5.178, 9.988], [6.43, 4.784, 9.045], [9.905, 6.967, 11.219], [9.149, 4.119, 8.057], [7.844, 4.117, 13.22], [2.651, 0.53, 7.935], [3.799, 7.6, 11.736], [9.586, 7.378, 7.044], [9.504, 0.503, 5.618], [8.792, 3.213, 5.618], [6.974, 1.133, 5.428], [3.482, 1.765, 11.442], [6.045, 9.573, 6.773], [3.923, 0.216, 11.518], [5.433, 1.809, 7.316], [8.686, 4.574, 6.564], [9.824, 1.306, 12.34], [8.718, 10.501, 12.464], [1.532, 4.532, 11.263], [1.196, 0.878, 8.569], [5.746, 0.521, 15.085], [10.424, 8.464, 6.146], [8.256, 2.489, 20.801], [2.037, 2.973, 14.237], [1.292, 2.494, 20.837], [8.139, 6.495, 18.731], [10.049, 1.084, 22.621], [3.057, 3.871, 20.291], [6.57, 7.73, 18.787], [8.534, 4.968, 20.016], [4.822, 1.248, 19.023], [10.061, 3.695, 20.388], [10.022, 8.947, 20.38], [6.5, 9.106, 20.273], [6.549, 4.863, 24.009], [3.173, 5.185, 18.719], [4.8, 8.815, 24.374], [4.682, 10.221, 20.435], [4.801, 7.447, 22.903], [9.448, 4.332, 13.563], [3.045, 3.612, 22.424], [6.549, 6.33, 22.615], [10.052, 3.612, 22.426], [10.049, 4.861, 24.012], [3.047, 1.083, 22.618], [8.174, 1.166, 19.017], [4.796, 3.565, 24.374], [1.302, 8.811, 24.375], [6.525, 5.147, 18.581], [10.048, 6.331, 22.619], [4.827, 7.71, 20.731], [1.301, 3.564, 24.386], [1.298, 0.754, 24.436], [8.299, 0.758, 24.435], [5.065, 6.292, 16.8], [8.295, 6.009, 24.433], [6.556, 3.61, 22.426], [4.8, 0.756, 24.428], [2.949, 2.39, 18.983], [4.8, 2.196, 22.902], [6.556, 8.86, 22.42], [1.281, 1.206, 19.131], [1.298, 7.446, 22.901], [1.298, 6.008, 24.433], [8.3, 7.448, 22.901], [1.594, 6.425, 18.67], [4.19, 3.016, 15.242], [0.434, 5.434, 17.246], [6.577, 2.449, 18.885], [1.274, 7.662, 20.608], [10.049, 10.108, 24.006], [3.011, 9.069, 20.264], [3.131, 5.817, 14.078], [4.822, 2.506, 20.735], [3.051, 6.332, 22.619], [6.551, 10.111, 24.005], [10.051, 8.86, 22.419], [1.268, 10.25, 20.561], [6.577, 3.866, 20.275], [8.365, 7.659, 20.691], [1.298, 2.199, 22.91], [8.301, 2.2, 22.908], [3.048, 10.108, 24.005], [8.304, 3.566, 24.385], [8.358, 10.219, 20.464], [1.104, 4.951, 20.051], [3.048, 4.86, 24.01], [6.553, 1.082, 22.616], [6.509, -0.03, 18.749], [4.801, 6.008, 24.436], [8.302, 8.814, 24.376], [4.834, 6.417, 18.931], [3.048, 8.86, 22.418], [1.367, 8.074, 12.67], [1.282, 5.819, 16.235], [8.246, 6.066, 16.779], [10.012, 7.725, 18.522], [8.213, 10.442, 13.943], [2.845, -0.114, 18.488], [0.189, 2.809, 13.728], [2.318, 6.599, 16.565], [7.538, 1.394, 15.081], [0.799, 1.167, 16.973], [2.286, 10.203, 16.554], [7.687, 4.515, 11.635], [5.387, 7.268, 13.816], [9.253, 5.878, 14.965], [6.519, 5.043, 16.311], [5.081, 2.469, 16.174], [10.469, 8.912, 17.832], [4.039, 7.092, 15.269], [6.336, 3.027, 16.193], [10.02, 2.286, 18.985], [4.596, 1.612, 17.102], [3.066, 2.376, 14.809], [0.812, 8.868, 16.827], [10.155, 10.031, 18.594], [1.882, 5.535, 13.861], [3.739, 9.18, 15.457], [3.186, 7.752, 18.756], [10.014, 1.397, 16.462], [4.867, 5.001, 20.492], [9.849, 1.931, 15.236], [8.773, 1.1, 17.027]]}, "run_times": ["melt and quench of 2 cells with the learned potential PET-MAD, 64 runs (174 atoms): 3,039 to 5,379 s each on 4 vCPUs (AMD EPYC).", "r²SCAN relaxation, 127 runs (174 atoms): 98 to 826 s each on 16 vCPUs (AMD EPYC, Intel Xeon).", "HSE06 single point, 4 runs (174 atoms): 584 to 919 s each on 16 vCPUs (AMD EPYC, Intel Xeon)."]}